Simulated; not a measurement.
{"formula": "C10H16Br4Se", "space_group": "C2/c", "property": "refractive index and optical absorption", "method": {"name": "r²SCAN+rVV10 by independent particles, moved to HSE06's gap, without excitons, local fields, phonons or spin–orbit coupling", "program": "dft", "known_error": "In our tests on three crystals of molecules or rare-gas atoms the refractive index was 6 to 9% too high, partly because their relaxed cells are denser than the measured ones."}, "notes": ["Local fields, which are strong in a molecule or a molecular ion, would lower the index most along its bonds, and can halve the birefringence.", "The onsets rest on HSE06's gap, which is too narrow in such crystals, and leave out excitons, which lower a real edge and so take back much of that error, or reverse it. In our two tests, that gap lay 0.3 and 0.4 eV above the measured edge of absorption.", "The remaining notes are on the crystal's structure and ground state.", "In a crystal of molecules, the gap in r²SCAN+rVV10 was typically 35 to 45% narrower than by G₀W₀ in our tests."], "caution": "Some of these results are doubtful; see the notes after them.", "structure": {"cell": {"a": 20.796, "b": 6.012, "c": 15.152, "beta": 132.64}, "sites": [["C", "8f", 0.0546, 0.0056, 0.2159], ["C", "8f", 0.0979, 0.215, 0.2957], ["C", "8f", 0.1263, 0.1098, 0.7303], ["C", "8f", 0.1806, 0.0823, 0.246], ["C", "8f", 0.1892, 0.2243, 0.3374], ["H", "8f", -0.0006, 0.0465, 0.1221], ["H", "8f", 0.0585, 0.3586, 0.2401], ["H", "8f", 0.1024, 0.2123, 0.3717], ["H", "8f", 0.1445, 0.1708, 0.161], ["H", "8f", 0.1661, 0.2175, 0.8091], ["H", "8f", 0.2101, 0.3942, 0.3428], ["H", "8f", 0.2377, 0.1493, 0.4262], ["H", "8f", 0.2431, 0.027, 0.2773], ["Se", "4e", 0, 0.7926, 0.25], ["Br", "8f", 0.0801, 0.3087, 0.5958], ["Br", "8f", 0.1419, 0.236, 0.9708]], "relaxed_in": "r²SCAN+rVV10", "starting_structure": "a measured one from the Crystallography Open Database"}, "values": {"refractive_index_at_long_wavelengths": 1.88, "electronic_permittivity": 3.55, "refractive_index_at_589_nm": 1.95, "refractive_index_at_589_nm_by_polarisation": {"along b": 1.79, "at 14° from a": 1.8, "at 57° from c": 2.23}, "birefringence_at_long_wavelengths": 0.336, "birefringence_at_589_nm": 0.438, "abbe_number": 17, "onset_of_direct_absorption_at_1_per_μm_eV": 3.86, "onset_above_band_gap_eV": 0.03, "onset_of_direct_absorption_at_10_per_μm_eV": 3.9, "direct_absorption_at_589_nm_per_μm": 0, "efficiency_of_an_ideal_solar_cell_0.5_μm_thick_by_direct_absorption_percent": 0.2}, "ground_state": {"method": "r²SCAN+rVV10", "program": "dft", "energy_above_hull_meV_per_atom": 65, "magnetic_order": "none"}, "notes_on_the_results": {"notes": ["Every transition is moved up by 0.72 eV, which makes the least direct gap 3.86 eV, as in HSE06. The band gap in HSE06 is 3.83 eV, and without phonons nothing is absorbed between the two.", "The transition across r²SCAN+rVV10's least direct gap, at Γ, is allowed: its Kane energy 2|p|²/m is 1.32 eV, as a mean over polarisations. That is summed over the 2 transitions within about 0.03 eV of the lowest.", "Some polarisation reaches 1 per μm at 3.86 eV, and each has done so by 4.44 eV. But they don't all reach it at once until 5.45 eV.", "Up to 11 eV, the mean ε₂, smoothed by 0.1 eV, has 5 peaks, of which the lowest in energy and the most prominent are 5.0 at 4.0 eV, 4.0 at 4.7 eV, 1.8 at 6.8 eV and 4.1 at 8.9 eV.", "Spin–orbit coupling, which is left out, narrows the band gap by 0.08 eV, and may move the onsets by as much."]}, "run_times": {"this_property": ["HSE06 single point with band energies (62 atoms, 12 k-points, bands at 5 k-points): 39 s on 32 vCPUs (Intel Xeon).", "r²SCAN+rVV10 single point with independent-particle optics (62 atoms, 24 k-points, 261 bands, k·p interpolation between the k-points): 86 s on 16 vCPUs (Intel Xeon).", "r²SCAN+rVV10 single point with independent-particle optics (62 atoms, 24 k-points, 1 k-point for the optics, 90 empty bands): 29 s on 16 vCPUs (AMD EPYC).", "Together these used 51 vCPU-minutes."]}}